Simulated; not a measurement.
{"formula": "C18H34MgN4O14", "space_group": "P-1", "property": "spin–orbit splittings at the band edges", "method": {"name": "r²SCAN with spin–orbit coupling", "program": "dft", "known_error": "In our tests on 11 semiconductors with no atom heavier than tellurium, r²SCAN's split-off energies were typically 5% under the measured ones (in Carrier and Wei, arXiv:cond-mat/0403409), while its gaps are usually too narrow, and its spin splittings have had only one test against measurement (Sakano et al., arXiv:1205.3005)."}, "notes": ["The bands, and so the gap, were made self-consistent with spin–orbit coupling, with no atom moved.", "The crystal has an inversion, which with time reversal keeps every level twofold, so no band's spins are split.", "Coordinates of k are in the reciprocal axes of the conventional cell.", "The remaining notes are on the crystal's structure and ground state.", "In a crystal of molecules, the gap in r²SCAN+rVV10 was typically 35 to 45% narrower than by G₀W₀ in our tests."], "structure": {"cell": {"a": 7.313, "b": 9.026, "c": 10.283, "alpha": 92.89, "beta": 94.08, "gamma": 113.22}, "sites": [["N", "2i", 0.1811, 0.9626, 0.3699], ["N", "2i", 0.2543, 0.1914, 0.5103], ["H", "2i", 0.0767, 0.6666, 0.9355], ["H", "2i", 0.11, 0.7592, 0.244], ["H", "2i", 0.1408, 0.507, 0.1199], ["H", "2i", 0.1426, 0.0221, 0.2961], ["H", "2i", 0.1865, 0.6006, 0.4174], ["H", "2i", 0.1788, 0.5973, 0.6859], ["H", "2i", 0.2312, 0.252, 0.433], ["H", "2i", 0.3188, 0.9062, 0.0445], ["H", "2i", 0.3206, 0.2549, 0.5984], ["H", "2i", 0.3264, 0.0177, 0.6909], ["H", "2i", 0.3516, 0.7815, 0.77], ["H", "2i", 0.3652, 0.6568, 0.9907], ["H", "2i", 0.3887, 0.0884, 1.0094], ["H", "2i", 0.3928, 0.4092, 0.7963], ["H", "2i", 0.4301, 0.6731, 0.6538], ["H", "2i", 0.4131, 0.5419, 0.2783], ["H", "2i", 0.4624, 0.7292, 0.1314], ["Mg", "1a", 0, 0, 0], ["C", "2i", 0.0853, 0.3789, 0.088], ["C", "2i", 0.1222, 0.2859, 0.199], ["C", "2i", 0.1611, 0.808, 0.3444], ["C", "2i", 0.1713, 0.3527, 0.9624], ["C", "2i", 0.2018, 0.7236, 0.4404], ["C", "2i", 0.2406, 0.0408, 0.4917], ["C", "2i", 0.264, 0.7993, 0.5694], ["C", "2i", 0.2824, 0.956, 0.5934], ["C", "2i", 0.3085, 0.7089, 0.6762], ["O", "2i", 0.0589, 0.1338, 0.1805], ["O", "2i", 0.1294, 0.2101, 0.9165], ["O", "2i", 0.2126, 0.3663, 0.3045], ["O", "2i", 0.2765, 0.4756, 0.9078], ["O", "2i", 0.2787, 0.9975, 0.0411], ["O", "2i", 0.4151, 0.7593, 0.0483], ["O", "2i", 0.4706, 0.3645, 0.7436]], "relaxed_in": "r²SCAN+rVV10", "starting_structure": "a measured one from the Crystallography Open Database"}, "values": {"r²SCAN_gap_without_the_coupling_eV": 3.36, "r²SCAN_gap_with_the_coupling_eV": 3.36, "valence_top_at": "zone-boundary point k = (0.5, −0.5, 0)", "conduction_bottom_at": "zone-boundary point k = (0, 0.5, 0)", "valence_spin_splitting_meV": 0, "valence_spin_splitting_coefficient_α_eV_Å": 0, "conduction_spin_splitting_meV": 0, "conduction_spin_splitting_coefficient_α_eV_Å": 0}, "ground_state": {"method": "r²SCAN+rVV10", "program": "dft", "energy_above_hull_meV_per_atom": 88, "magnetic_order": "none"}, "notes_on_the_results": {"notes": ["Without the coupling, neither edge is a threefold level that lies clear of the other bands, so no split-off energy is given.", "The remaining notes are on the crystal's structure and ground state.", "Its volume ends 5% smaller than in the measured structure from which it began. The calculation leaves out thermal and zero-point expansion."]}, "run_times": {"this_property": ["r²SCAN single point, 2 runs (71 atoms): 7 s (18 k-points) and 16 s (72 k-points) on 16 vCPUs (AMD EPYC).", "r²SCAN single point with band energies, 2 runs (71 atoms, 18 k-points): 23 s (bands at 95 k-points) and 35 s (bands at 45 k-points) on 16 vCPUs.", "r²SCAN+SOC single point with band energies (71 atoms, 18 k-points, with a search for the band edges over many further k-points): 19 s on 16 vCPUs (AMD EPYC).", "Together these used 27 vCPU-minutes."]}}